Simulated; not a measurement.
{"formula": "Cs2RbScCl6", "space_group": "Fm-3m", "property": "orbital make-up of the electronic states", "method": {"name": "r²SCAN+rVV10, with Löwdin's projections of the states", "program": "our DFT code", "known_error": "In our tests on 61 crystals, our DFT code and VASP agreed within 0.05 eV on a centre and 1 point on a share nine times in ten, but another choice of orbitals often changes a share by 10 to 60% of itself, and typically moves a centre by 0.1 eV, or by 0.3 for an early metal's d and 0.7 for a metal's p."}, "notes": ["Our DFT code projects the states on free atoms' orbitals, made orthogonal by Löwdin's method, and our own script averages over energy, so counts and shares are approximate.", "A shell's centre is the mean energy of the middle 80% of its filled states, over all its element's atoms, and its marks are the means around their 10% and 90% points. Its count includes its share of the bonds, so a formally empty shell has one too.", "Energies are from the valence-band top, and states are counted down to −17 eV. A shell may have gaps between its marks, so its centre is a mean and needn't be a level. Weight in a distant band can pull a mark far out, and the centre too.", "The shares of the highest filled and the lowest empty state are means over any states that are degenerate with them. Those within 0.3 eV can differ, since a flatter band nearby can outweigh that state.", "The rest of the states lies in shells that aren't named, such as most elements' outer s, or in no orbital, as between the atoms. Most metals' empty p shells aren't projected on, so their neighbours' counts and shares take in part of that weight.", "The empty d shell of Cs isn't projected on, so the other atoms' shares take in part of that weight.", "The d shell of Sc is wide enough to take in part of the neighbours' states, so its weight in the filled states can be too high.", "These states are calculated without spin–orbit coupling, which would split Cs 5p and Rb 4p.", "The remaining notes are on the crystal's structure and ground state.", "The gap of a halide in r²SCAN+rVV10 is typically 25 to 35% too narrow, by our tests."], "values": {"filled_shells": {"Cs 5p": {"electrons_per_atom": 6.0, "centre_eV": -6.17, "lower_mark_eV": -6.2, "upper_mark_eV": -6.1}, "Rb 4p": {"electrons_per_atom": 6.0, "centre_eV": -8.16, "lower_mark_eV": -8.2, "upper_mark_eV": -7.9}, "Sc 3d": {"electrons_per_atom": 1.5, "centre_eV": null, "lower_mark_eV": null, "upper_mark_eV": -1.5}, "Cl 3p": {"electrons_per_atom": 5.6, "centre_eV": -1.01, "lower_mark_eV": -1.9, "upper_mark_eV": -0.2}}, "shares_within_0.3_eV_of_the_valence_band_top_percent": {"Cl 3p": 99, "the rest": 1}, "shares_within_0.3_eV_of_the_conduction_band_bottom_percent": {"Sc 3d": 85, "Cl 3p": 9, "the rest": 6}, "shares_of_the_highest_filled_state_percent": {"Cl 3p": 100}, "shares_of_the_lowest_empty_state_percent": {"Sc 3d": 84, "Cl 3p": 5, "the rest": 12}}, "structure": {"cell": {"a": 11.026}, "sites": [["Cs", "8c", 0.25, 0.25, 0.25], ["Rb", "4a", 0, 0, 0], ["Sc", "4b", 0.5, 0.5, 0.5], ["Cl", "24e", 0.2755, 0, 0]], "relaxed_in": "r²SCAN+rVV10", "starting_structure": "a calculated one from the Materials Project"}, "ground_state": {"method": "r²SCAN+rVV10", "program": "our DFT code", "energy_above_hull_meV_per_atom": 24, "magnetic_order": "none"}, "notes_on_the_results": {"notes": ["Part of Sc 3d lies far down, among the s bands, which pull its lower mark down to −10.7 eV, and can pull its centre too, which comes out at −2.22 eV, so neither is given as a value.", "The highest energy at which Cs 5p holds most of the states is −6.12 eV, and the next band begins 3.45 eV above that. The highest energy at which Rb 4p holds most of the states is −8.12 eV, and the next band begins 1.85 eV above that."]}, "run_times": {"this_property": ["Our DFT code, r²SCAN+rVV10 single point with density of states (10 atoms, 4×4×4 k-mesh, 9×9×9 k-mesh for the density of states): 12 s on 16 vCPUs (Intel Xeon)."]}}